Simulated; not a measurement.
{"formula": "Sr2InSn", "space_group": "P2_1/m", "property": "Bader charges", "method": {"name": "r²SCAN, with Bader's analysis of the density", "program": "our DFT code", "known_error": "In our tests on over 100 crystals, our DFT code's and VASP's mean charges of an element differed by 0.01 e in the median, and by about 0.3 e at most, in perchlorates, where our DFT code's match a calculation with all the electrons."}, "notes": ["A Bader charge is not an oxidation state: in a salt it's usually smaller, and in an alloy it also counts how the atoms share the space.", "Our own script averages the atoms' charges, and gives any maximum of the density on a bond between two like atoms of a non-metal or metalloid to those atoms.", "Electrons between the atoms, as in an electride, count as an atom's unless the density has a maximum there.", "The values leave out spin–orbit coupling."], "structure": {"cell": {"a": 6.638, "b": 4.674, "c": 9.649, "beta": 107.77}, "sites": [["Sr", "2e", 0.2044, 0.25, 0.4285], ["Sr", "2e", 0.7123, 0.25, 0.9327], ["In", "2e", 0.6341, 0.25, 0.2875], ["Sn", "2e", 0.1438, 0.25, 0.7864]], "relaxed_in": "r²SCAN", "starting_structure": "a calculated one from the Alexandria database"}, "values": {"mean_charges_e": {"Sr": 1.35, "In": -1.14, "Sn": -1.55}, "mean_basin_volumes_Å3": {"Sr": 23.2, "In": 46.1, "Sn": 49.9}}, "ground_state": {"method": "r²SCAN", "program": "our DFT code", "energy_above_hull_meV_per_atom": 11, "magnetic_order": "none"}, "run_times": {"this_property": ["Our DFT code, r²SCAN single point with Bader charges (8 atoms, 320 k-points): 14 s on 16 vCPUs (AMD EPYC)."]}}